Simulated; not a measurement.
{"formula": "LaSnGe2", "space_group": "P4/mmm", "property": "electric field gradients and quadrupole couplings", "method": {"name": "r²SCAN", "program": "dft", "known_error": "In our tests on 74 crystals, 83 quadrupole couplings of various elements lay typically 10% from the measured ones, and within 25% four times in five, though small ones can be far off."}, "notes": ["The gradients are for atoms at rest. Vzz is the tensor's principal value of largest size. A coupling is the size of eQVzz/h, for the isotope's tabulated quadrupole moment Q (Stone, IAEA, INDC(NDS)-0833, 2021).", "Spin–orbit coupling is left out, which can move the gradients at and beside Sn. In our tests it moved some heavy elements' by next to nothing, and Bi's in Bi₂Se₃ by over half.", "The remaining notes are on the crystal's structure and ground state.", "r²SCAN puts grey tin, the reference for Sn, about 0.1 eV per atom too far below white tin, the metal (against the real difference in Mehl et al., arXiv:2010.07168). So a metal's formation energy can be about 0.1 eV too high for each Sn atom, as our fit to measured intermetallics also finds, with a wide scatter. That changes its energy above the hull only where elemental Sn is a competing phase."], "caution": "Some of these results are doubtful; see the notes after them.", "structure": {"cell": {"a": 4.688, "c": 4.328}, "sites": [["La", "1a", 0, 0, 0], ["Sn", "1c", 0.5, 0.5, 0], ["Ge", "2e", 0, 0.5, 0.5]], "relaxed_in": "r²SCAN", "starting_structure": "a calculated one from the Alexandria database"}, "values": {"sites": {"La": {"Vzz_1e21_V_per_m2": -4.18, "asymmetry": 0.0, "Vzz_axis": "along c", "isotope": "139La", "quadrupole_coupling_size_MHz": 20.8, "highest_NQR_line_MHz": 4.47}, "Sn": {"Vzz_1e21_V_per_m2": 14.4, "asymmetry": 0.0}, "Ge": {"Vzz_1e21_V_per_m2": 13.0, "asymmetry": 0.12, "isotope": "73Ge", "quadrupole_coupling_size_MHz": 61.6, "highest_NQR_line_MHz": 10.3}}}, "ground_state": {"method": "r²SCAN", "program": "dft", "energy_above_hull_meV_per_atom": 138, "magnetic_order": "none"}, "notes_on_the_results": {"notes": ["At Sn and Ge, a coarser mesh of k-points may change the gradient by up to a quarter, or by 0.04 × 10²¹ V/m² where it is small."]}, "run_times": {"this_property": ["r²SCAN single point with electric field gradients (4 atoms, 10,404 k-points): 16 s on 16 vCPUs (AMD EPYC).", "r²SCAN single point with electric field gradients (4 atoms, 4,056 k-points): 23 s on 4 vCPUs (AMD EPYC).", "Together these used 5.8 vCPU-minutes."]}}